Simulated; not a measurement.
{"formula": "CsNbSBr4", "space_group": "C2", "property": "orbital make-up of the electronic states", "method": {"name": "r²SCAN+rVV10, with Löwdin's projections of the states", "program": "our DFT code", "known_error": "In our tests on 61 crystals, our DFT code and VASP agreed within 0.05 eV on a centre and 1 point on a share nine times in ten, but another choice of orbitals often changes a share by 10 to 60% of itself, and typically moves a centre by 0.1 eV, or by 0.3 for an early metal's d and 0.7 for a metal's p."}, "notes": ["Our DFT code projects the states on free atoms' orbitals, made orthogonal by Löwdin's method, and our own script averages over energy, so counts and shares are approximate.", "A shell's centre is the mean energy of the middle 80% of its filled states, over all its element's atoms, and its marks are the means around their 10% and 90% points. Its count includes its share of the bonds, so a formally empty shell has one too.", "Energies are from the valence-band top, and states are counted down to −17 eV. A shell may have gaps between its marks, so its centre is a mean and needn't be a level. Weight in a distant band can pull a mark far out, and the centre too.", "The shares of the highest filled and the lowest empty state are means over any states that are degenerate with them. Those within 0.3 eV can differ, since a flatter band nearby can outweigh that state.", "The rest of the states lies in shells that aren't named, such as most elements' outer s, or in no orbital, as between the atoms. Most metals' empty p shells aren't projected on, so their neighbours' counts and shares take in part of that weight.", "The empty d shell of Cs isn't projected on, so the other atoms' shares take in part of that weight.", "These states are calculated without spin–orbit coupling, which would split Br 4p and Cs 5p.", "The remaining notes are on the crystal's structure and ground state.", "The gap of a halide in r²SCAN+rVV10 is typically 25 to 35% too narrow, by our tests."], "caution": "The crystal's structure or ground state is in some doubt; see the notes after the results.", "structure": {"cell": {"a": 11.919, "b": 5.409, "c": 7.453, "beta": 110.03}, "sites": [["Cs", "2a", 0, 0, 0], ["Nb", "2b", 0, 0.4113, 0.5], ["S", "2b", 0, 0.0142, 0.5], ["Br", "4c", 0.152, 0.5076, 0.3429], ["Br", "4c", 0.1605, 0.5091, 0.8207]], "relaxed_in": "r²SCAN+rVV10", "starting_structure": "a calculated one, made by putting other elements into a structure from the Materials Project or the Crystallography Open Database and relaxing it with the learned potential PET-OMat"}, "values": {"filled_shells": {"Cs 5p": {"electrons_per_atom": 6.0, "centre_eV": -6.68, "lower_mark_eV": -6.7, "upper_mark_eV": -6.5}, "Nb 4d": {"electrons_per_atom": 3.7, "centre_eV": null, "lower_mark_eV": null, "upper_mark_eV": -1.3}, "S 3p": {"electrons_per_atom": 4.3, "centre_eV": -1.61, "lower_mark_eV": -3.0, "upper_mark_eV": -0.3}, "Br 4p": {"electrons_per_atom": 5.4, "centre_eV": -1.6, "lower_mark_eV": -3.1, "upper_mark_eV": -0.3}}, "shares_within_0.3_eV_of_the_valence_band_top_percent": {"Br 4p": 77, "S 3p": 20, "Nb 4d": 2, "the rest": 1}, "shares_within_0.3_eV_of_the_conduction_band_bottom_percent": {"Nb 4d": 73, "Br 4p": 23, "the rest": 4}, "shares_of_the_highest_filled_state_percent": {"Br 4p": 69, "S 3p": 27, "Nb 4d": 3, "the rest": 1}, "shares_of_the_lowest_empty_state_percent": {"Nb 4d": 75, "Br 4p": 17, "the rest": 8}}, "ground_state": {"method": "r²SCAN+rVV10", "program": "our DFT code", "energy_above_hull_meV_per_atom": 27, "magnetic_order": "none"}, "notes_on_the_results": {"notes": ["Part of Nb 4d lies far down, among the s bands, which pull its lower mark down to −8.2 eV, and can pull its centre too, which comes out at −2.70 eV, so neither is given as a value.", "The highest energy at which Cs 5p holds most of the states is −6.59 eV, and the next band begins 2.95 eV above that.", "The remaining notes are on the crystal's structure and ground state.", "The crystal's strongest bonds, judged by their lengths, formed layers before its relaxation, and now form a three-dimensional network."]}, "run_times": {"this_property": ["Our DFT code, r²SCAN+rVV10 single point with density of states (7 atoms, 100 k-points, 1,152-point k-mesh for the density of states): 49 s on 16 vCPUs (Intel Xeon)."]}}